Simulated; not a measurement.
{"formula": "SrSbF5", "space_group": "Pbcm", "property": "pair of antisites", "of": {"defect": "Sb and Sr on each other's sites", "charge": 0}, "method": {"name": "r²SCAN supercell, relaxed in a fixed cell", "program": "dft", "known_error": "It wasn't checked against measurement; in our tests larger cells changed it by up to 0.52 eV, and may change it by more where the two atoms aren't neighbours or leave their sites."}, "notes": ["Two nearby atoms of unlike elements, from among Sb and Sr, were exchanged in a supercell of 112 atoms that repeats every 12.5 Å, and all atoms were relaxed in the fixed cell.", "Only the neutral defect was calculated, though in a crystal with a gap a charged one may cost less.", "The values leave out spin–orbit coupling.", "The remaining notes are on the crystal's structure and ground state.", "The gap of a halide in r²SCAN is typically 25 to 35% too narrow, by our tests."], "caution": "The crystal's structure or ground state is in some doubt; see the notes after the results.", "values": {"energy_to_exchange_two_nearby_atoms_eV": 1.08}, "structure": {"cell": {"a": 4.403, "b": 8.801, "c": 11.179}, "sites": [["Sr", "4c", 0.013, 0.25, 0], ["Sb", "4d", 0.3922, 0.0541, 0.25], ["F", "4d", 0.0764, 0.2146, 0.25], ["F", "8e", 0.0897, 0.5117, 0.6129], ["F", "8e", 0.4743, 0.703, 0.1119]], "relaxed_in": "r²SCAN", "starting_structure": "a measured one from the Crystallography Open Database"}, "ground_state": {"method": "r²SCAN", "program": "dft", "energy_above_hull_meV_per_atom": 0, "magnetic_order": "none"}, "notes_on_the_results": {"notes": ["The pair is Sb–Sr (3.68 Å), whose exchange takes 1.08 eV.", "The mean distance to the atoms that were nearest to each site goes from 2.08 to 2.57 Å with Sr on Sb's site (5 F, which end at 2.37 to 2.99 Å) and from 2.57 to 2.63 Å with Sb on Sr's site (8 F, which end at 2.04 to 3.32 Å). Those atoms are each site's nearest before the swap, and needn't be so afterwards. The distances that shorten by 0.4 Å or more, to under 3.6 Å, are 1 F–Sb from 2.83 to 1.97 Å, 2 F–Sr from 3.48 to 2.63 Å, 2 F–Sb from 2.63 to 2.09 Å, 2 F–Sr from 3.48 to 2.75 Å, 1 F–Sr from 3.80 to 3.22 Å and 2 F–F from 3.69 to 3.20 Å. In all, 1 Sb and 1 Sr move by 0.7 Å.", "The crystal's gap in r²SCAN is 5.32 eV, and the swap leaves no level deep in it, and no free electrons or holes. Its filled levels lie up to about 0.2 eV above the valence band.", "A learned potential (PET-OMat) gave DFT its first guess, and found no other low minimum by pushing the atoms around this pair, leaving aside any in which it goes back.", "The remaining notes are on the crystal's structure and ground state.", "Learned potentials relaxed some other structures of this formula and put them higher, and DFT didn't calculate them, so one may still be lower."]}, "run_times": {"this_property": ["The learned potential PET-OMat, relaxations of a supercell with an antisite pair (112 atoms, 1 defect position): 1.9 min on 16 vCPUs (Intel Xeon).", "r²SCAN relaxation in a fixed cell, 2 runs (112 atoms, 9 k-points): 66 s (5 steps) and 2.0 min (7 steps) on 16 vCPUs (AMD EPYC).", "r²SCAN single point, 3 runs (112 atoms): from 77 s (16 k-points) to 1.7 min (9 k-points, spin-polarised) on 16 vCPUs (AMD EPYC), summing to 4.5 min.", "r²SCAN single point, 2 runs (28 atoms): 21 s (36 k-points) and 32 s (64 k-points) on 4 vCPUs (AMD EPYC).", "Together these used 2.6 vCPU-hours.", "Its runs, timed or not, include those on the perfect crystal."]}}